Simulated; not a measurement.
{"material": "amorphous ZrO₂", "defect": "Tl in place of Zr", "method": "These results are calculated by density functional theory, in the hybrid HSE06 unless a key names another functional. The film is modelled by 6 periodic cells, with no surface, which were chosen from 12 for a low energy and a wide gap. First the learned potential PET-MAD-S 1.6 quenched them from the melt at about 70 K/ps, with springs to keep hot anions from pairing. r²SCAN then aged each by keeping whichever of over 100 local disturbances lowered it, and r²SCAN+rVV10 relaxed it to zero stress. Plain r²SCAN then relaxed its atoms once more. Each site is a random Zr atom of a cell. The film only relaxes about the defect, and isn't melted or annealed with it, so an impurity that was there during growth may be bonded otherwise. Our plane-wave PAW DFT code relaxed each charge at fixed volume and spin, first in r²SCAN (500 eV) from distorted starts and from the neighbouring charges' structures, and then in HSE06 (450 eV) from the best of those, at Γ. Spin–orbit coupling and zero-point motion are left out. Charged cells have Kumagai and Oba's correction, and vertical levels that of Gake et al., both in our own code, with the film's dielectric constants from perturbation theory in r²SCAN, at Γ in one to three of its cells.", "known_error": "In our tests, mostly on vacancies, H and main-group guests in oxides and nitrides, a site's thermodynamic level in HSE06 moved by 0.05 eV in VASP at the same structures (root mean square), by 0.2 in a cell four times as large, and by 0.2 with 60% more starts, which moved a mean of six sites by 0.1. Most hardly moved, and a few by 1 eV or more. Those starts moved HSE06's vertical levels by 0.4 eV, and formation energies in both HSE06 and r²SCAN by 0.2, apart from two sites in Si₃N₄. Where we compared them, HSE06's gaps of such cells lay from about 1.5 eV under measured ones (SiO₂ and AlN) to about 1 over (Nb₂O₅), so whether a level near an edge is in a real film's gap isn't settled.", "check_against_measurements": "In HSE06, eleven vertical levels in amorphous oxides were 0.9 eV from measured absorption, photoemission and detrapping energies (root mean square), which misses our bar of 0.6, though an absorption also has the attraction that these leave out. The error in a change was 1.2 eV, against 2.1 for predicting none. HSE06's thermodynamic levels in two silicate glasses failed against redox potentials in melts: under 80% of pairs were in order, and changes were worse than predicting none. A melt compensates each charge and these cells don't, and the errors follow the defect's charge, by about 1 eV for each unit.", "definitions": "A level is the Fermi level at which two relaxed charges are equal in energy, whatever barrier lies between them. A vertical level keeps the atoms of its first charge, and has no attraction between electron and hole. Each method's edges are its own highest filled and lowest empty levels of the same cell with nothing added. They can be tail states, and they and the film's own traps can lie on the miscoordinated atoms that a fast quench leaves. U is the level at which a charge gains an electron less that at which it loses one. It is given only at sites where every carrier is on or beside the defect, and the spin on the Tl changes in both steps with no bond between anions made or broken, so its mean needn't be the difference of the mean levels. A carrier counts as spread if under about half of it lies in a sphere of 15 atoms' volume. So small a cell can't hold a shallow, hydrogen-like state. A state with no unpaired electron is spin-restricted. Each method has its own state of each charge, which is the lowest that it found, except that one with a spread carrier has to be 0.7 eV lower to count, and one with a carrier trapped elsewhere 0.5 eV. Charges that weren't tried can be lower, as the film itself can trap further carriers. A bond is any contact within 0.45 Å of the covalent radii's sum that no third atom bridges at over 80°. Formation energies have the Fermi level at the method's own valence edge, and exchange atoms with hcp Tl and ω-Zr. They leave out what the glass itself gained, where undoing the defect shows a gain. If the Tl held all the change, its formal valence would be the charge plus 4. An atom's spin or share is that in its Voronoi cell.", "charges_tried": ["0", "−1", "−2", "−3"], "site": "6 of 6", "place_angstrom": [10.35, 7.87, 5.25], "bonds_of_the_Zr_that_was_there_in_r2scan": "O at 2.08, O at 2.08, O at 2.12, O at 2.13, O at 2.14, O at 2.20, O at 2.23 Å", "the_host_cells_atoms_by_number_of_bonds_in_r2scan": {"O": {"2": 3, "3": 46, "4": 23}, "Zr": {"5": 1, "6": 15, "7": 19, "8": 1}}, "structure_before_relaxing_made_from_the_r2scan_host": {"lattice_angstrom": [[10.994, 0.081, 0.074], [0.081, 10.905, 0.126], [0.074, 0.126, 11.398]], "positions_angstrom": {"O1": [4.86, 6.27, 2.72], "O2": [1.33, 9.78, 9.16], "O3": [1.56, 4.63, 2.19], "O4": [8.63, 9.08, 5.44], "O5": [1.15, 8.59, 0.86], "O6": [3.17, 3.55, 7.18], "O7": [1.29, 1.63, 1.76], "O8": [3.25, 0.79, 4.55], "O9": [8.78, 1.88, 11.35], "O10": [1.94, 6.89, 8.3], "O11": [4.23, 0.2, 7.14], "O12": [4.74, 4.0, 4.58], "O13": [1.36, 8.25, 5.72], "O14": [10.68, 7.02, 3.38], "O15": [9.12, 9.49, 0.29], "O16": [6.85, 5.17, 5.95], "O17": [9.93, 2.84, 2.06], "O18": [4.96, 5.86, 8.53], "O19": [7.55, 9.6, 9.31], "O20": [2.74, 5.62, 5.71], "O21": [7.05, 10.8, 6.62], "O22": [7.15, 7.21, 10.56], "O23": [6.08, 8.7, 4.34], "O24": [2.41, 1.27, 8.63], "O25": [8.53, 10.79, 3.04], "O26": [8.61, 3.41, 7.22], "O27": [5.68, 0.13, 3.44], "O28": [7.58, 5.42, 1.07], "O29": [0.25, 1.06, 4.26], "O30": [7.29, 3.99, 10.38], "O31": [9.87, 10.48, 9.27], "O32": [3.7, 9.11, 5.3], "O33": [3.99, 8.4, 8.26], "O34": [10.1, 6.32, 1.08], "O35": [4.88, 6.81, 5.82], "O36": [9.74, 4.17, 11.08], "O37": [2.22, 6.03, 0.09], "O38": [5.79, 3.35, 7.77], "O39": [5.4, 1.76, 5.48], "O40": [8.26, 4.4, 3.23], "O41": [3.13, 10.69, 11.05], "O42": [10.56, 3.95, 4.82], "O43": [4.65, 7.76, 10.76], "O44": [3.84, 3.52, 2.21], "O45": [0.65, 4.57, 8.17], "O46": [1.56, 3.14, 10.99], "O47": [7.77, 1.54, 8.84], "O48": [0.28, 0.12, 0.01], "O49": [0.97, 2.34, 6.91], "O50": [8.19, 2.13, 5.07], "O51": [9.76, 0.25, 6.69], "O52": [10.43, 7.45, 10.1], "O53": [6.68, 10.76, 0.66], "O54": [9.17, 5.47, 8.89], "O55": [4.88, 5.27, 11.4], "O56": [10.93, 6.08, 6.26], "O57": [7.51, 7.74, 2.2], "O58": [3.2, 4.48, 9.71], "O59": [2.13, 3.36, 4.54], "O60": [9.99, 8.19, 7.39], "O61": [2.49, 6.91, 3.2], "O62": [8.65, 6.5, 4.8], "O63": [4.62, 2.54, 10.69], "O64": [10.85, 9.64, 4.29], "O65": [10.77, 2.22, 9.39], "O66": [2.59, 9.57, 2.97], "O67": [6.43, 2.47, 2.07], "O68": [5.2, 10.3, 9.78], "O69": [3.85, 0.82, 1.68], "O70": [1.78, 10.8, 6.7], "O71": [5.13, 8.7, 1.71], "O72": [6.96, 8.06, 7.41], "Zr73": [1.81, 3.17, 8.94], "Zr74": [4.86, 4.76, 6.45], "Zr75": [8.81, 6.31, 2.68], "Zr76": [0.59, 2.77, 3.28], "Zr77": [10.78, 2.15, 0.3], "Zr78": [8.27, 11.0, 10.63], "Zr79": [2.06, 10.68, 1.35], "Zr80": [8.59, 9.63, 7.56], "Zr81": [4.85, 0.69, 11.36], "Zr82": [5.99, 8.37, 9.26], "Zr83": [1.09, 4.3, 6.12], "Zr84": [8.92, 3.3, 9.26], "Zr85": [1.01, 6.73, 1.73], "Zr86": [5.31, 10.55, 5.5], "Zr87": [2.97, 1.64, 6.38], "Zr88": [1.74, 10.13, 4.79], "Zr89": [10.83, 6.56, 8.28], "Zr90": [9.38, 0.24, 4.6], "Zr91": [4.16, 8.17, 3.35], "Zr92": [8.58, 4.17, 5.24], "Zr93": [4.9, 2.08, 3.3], "Zr94": [6.91, 7.29, 5.61], "Zr95": [7.09, 1.93, 6.89], "Zr96": [8.93, 6.11, 10.81], "Zr97": [6.99, 9.75, 2.47], "Zr98": [0.28, 0.51, 7.99], "Zr99": [10.95, 9.33, 10.79], "Zr100": [8.01, 3.36, 1.32], "Zr101": [3.33, 10.3, 8.94], "Zr102": [2.94, 4.11, 0.49], "Zr103": [3.01, 7.53, 6.56], "Zr104": [3.26, 4.99, 3.58], "Zr105": [5.44, 4.09, 9.67], "Zr106": [3.37, 6.56, 9.74], "Zr107": [5.81, 6.78, 0.9], "Tl108": [10.35, 7.87, 5.25]}}, "gap_in_hse06_ev": 5.24, "gap_in_r2scan_ev": 4.07, "levels": [{"charges": "0/−1", "above_valence_edge_in_hse06_ev": 1.29, "below_conduction_edge_in_hse06_ev": 3.95, "above_valence_edge_in_r2scan_ev": 0.66, "notes_on_hse06": ["Here the spin changes on the atoms beside the Tl, and hardly on the Tl itself."]}, {"charges": "−1/−2", "above_valence_edge_in_hse06_ev": 4.58, "below_conduction_edge_in_hse06_ev": 0.66, "above_valence_edge_in_r2scan_ev": 3.65}, {"charges": "−2/−3", "above_valence_edge_in_hse06_ev": 3.18, "below_conduction_edge_in_hse06_ev": 2.06, "above_valence_edge_in_r2scan_ev": 2.31}, {"charges": "−1/−3", "above_valence_edge_in_hse06_ev": 3.88, "below_conduction_edge_in_hse06_ev": 1.36, "above_valence_edge_in_r2scan_ev": 2.98}], "vertical_levels": [{"from_charge": "0", "to_charge": "−1", "above_valence_edge_in_hse06_ev": 3.35, "below_conduction_edge_in_hse06_ev": 1.89}, {"from_charge": "−1", "to_charge": "0", "above_valence_edge_in_hse06_ev": 0.11, "below_conduction_edge_in_hse06_ev": 5.13}, {"from_charge": "−2", "to_charge": "−1", "above_valence_edge_in_hse06_ev": 3.31, "below_conduction_edge_in_hse06_ev": 1.93}, {"from_charge": "−2", "to_charge": "−3", "above_valence_edge_in_hse06_ev": 5.06, "below_conduction_edge_in_hse06_ev": 0.18}, {"from_charge": "−3", "to_charge": "−2", "above_valence_edge_in_hse06_ev": 1.9, "below_conduction_edge_in_hse06_ev": 3.34}], "u_by_charge_in_hse06_ev": {"−2": -1.4}, "states_in_hse06": [{"charge": "0", "unpaired_electrons": 1, "carriers": "on or beside the defect", "lowest_of_the_charges_tried_at_fermi_levels": "below 1.29 eV", "formation_energy_in_r2scan_ev": 11.0, "bonds_of_the_added_Tl": "O at 2.11, O at 2.16, O at 2.16, O at 2.27, O at 2.34, O at 2.38 Å", "atoms_with_most_spin": [{"atom": "O64", "spin": 0.61, "from_the_added_atom_angstrom": 2.7, "bonds": "Zr at 2.07, Zr at 2.18 Å"}, {"atom": "O29", "spin": 0.38, "from_the_added_atom_angstrom": 4.4, "bonds": "Zr at 2.11, Zr at 2.15, Zr at 2.29 Å"}], "other_minima": [{"uncorrected_energy_over_this_in_hse06_ev": 0.05, "unpaired_electrons": 1}, {"uncorrected_energy_over_this_in_hse06_ev": 0.6, "unpaired_electrons": 1}], "unpaired_electrons_tried_in_either_method": [1], "starts": {"HSE06": 5, "r²SCAN": 9}, "largest_force_ev_per_angstrom": 0.01, "relaxed_positions_of_atoms_that_moved_over_0.15_angstrom": {"O4": [8.79, 9.34, 5.4], "O20": [2.54, 5.65, 5.69], "O40": [8.41, 4.45, 3.29], "O42": [10.61, 3.76, 4.79], "O56": [10.45, 5.72, 6.31], "O62": [8.46, 6.56, 4.73], "O64": [11.02, 10.09, 3.9], "Zr92": [8.76, 4.41, 5.38], "Zr94": [6.76, 7.22, 5.63], "Zr100": [8.09, 3.38, 1.45]}}, {"charge": "−1", "unpaired_electrons": 0, "lowest_of_the_charges_tried_at_fermi_levels": "above 1.29 eV and below 3.88 eV", "formation_energy_in_r2scan_ev": 11.66, "correction_included_in_hse06_ev": 0.09, "bonds_of_the_added_Tl": "O at 2.16, O at 2.18, O at 2.20, O at 2.23, O at 2.24, O at 2.37, O at 2.37 Å", "unpaired_electrons_tried_in_either_method": [0], "starts": {"HSE06": 1, "r²SCAN": 9}, "largest_force_ev_per_angstrom": 0.013, "relaxed_positions_of_atoms_that_moved_over_0.15_angstrom": {"O60": [9.95, 8.18, 7.54]}}, {"charge": "−2", "unpaired_electrons": 1, "carriers": "on or beside the defect", "formation_energy_in_r2scan_ev": 15.31, "correction_included_in_hse06_ev": 0.33, "bonds_of_the_added_Tl": "O at 2.26, O at 2.29, O at 2.31, O at 2.39, O at 2.45, O at 2.47 Å", "atoms_with_most_spin": [{"atom": "Tl108", "spin": 0.4}], "other_minima": [{"uncorrected_energy_over_this_in_hse06_ev": -0.17, "unpaired_electrons": 1, "carriers": "some trapped elsewhere in the film"}], "unpaired_electrons_tried_in_either_method": [1], "starts": {"HSE06": 3, "r²SCAN": 14}, "largest_force_ev_per_angstrom": 0.026, "relaxed_positions_of_atoms_that_moved_over_0.15_angstrom": {"O4": [8.6, 9.44, 5.43], "O13": [1.45, 8.39, 5.85], "O14": [10.7, 6.58, 3.31], "O20": [2.5, 5.66, 5.7], "O21": [6.95, 10.87, 6.75], "O29": [0.39, 1.1, 4.35], "O35": [4.77, 6.7, 5.71], "O42": [10.6, 3.81, 4.75], "O45": [0.81, 4.67, 8.16], "O56": [10.3, 5.59, 6.41], "O60": [9.82, 8.15, 7.53], "O62": [8.36, 6.5, 4.67], "O64": [10.97, 9.8, 4.06], "Zr92": [8.75, 4.37, 5.4], "Zr94": [6.76, 7.22, 5.63], "Zr100": [8.1, 3.35, 1.46]}}, {"charge": "−3", "unpaired_electrons": 0, "carriers": "on or beside the defect", "lowest_of_the_charges_tried_at_fermi_levels": "above 3.88 eV", "formation_energy_in_r2scan_ev": 17.63, "correction_included_in_hse06_ev": 0.63, "bonds_of_the_added_Tl": "O at 2.38, O at 2.49, Zr at 3.04 Å", "unpaired_electrons_tried_in_either_method": [0, 2], "starts": {"HSE06": 1, "r²SCAN": 22}, "largest_force_ev_per_angstrom": 0.042, "relaxed_positions_of_atoms_that_moved_over_0.15_angstrom": {"O3": [1.73, 4.51, 2.06], "O4": [8.6, 9.76, 5.38], "O5": [1.13, 8.45, 0.69], "O7": [1.3, 1.45, 1.74], "O11": [4.14, 0.07, 7.23], "O13": [1.39, 8.39, 5.65], "O14": [10.8, 5.92, 3.2], "O16": [6.77, 5.08, 6.13], "O20": [2.47, 5.65, 5.71], "O21": [6.9, 10.91, 6.88], "O25": [8.67, 10.88, 2.96], "O27": [5.93, 0.19, 3.64], "O34": [10.04, 6.67, 0.96], "O35": [4.72, 6.68, 5.76], "O39": [5.29, 1.78, 5.66], "O40": [8.39, 4.35, 3.27], "O41": [3.11, 10.71, 11.23], "O42": [10.49, 3.52, 4.86], "O44": [3.99, 3.59, 2.25], "O50": [8.02, 2.21, 5.13], "O51": [9.73, 0.48, 6.75], "O52": [10.36, 7.43, 9.91], "O56": [10.29, 5.55, 6.29], "O60": [9.81, 8.16, 7.29], "O62": [8.31, 6.43, 4.7], "O64": [11.66, 9.88, 3.19], "O66": [3.09, 9.65, 2.89], "O67": [6.59, 2.53, 2.17], "O69": [4.16, 1.04, 1.9], "O70": [1.68, 10.88, 6.6], "O71": [5.28, 8.67, 1.71], "O72": [6.84, 8.14, 7.33], "Zr76": [0.63, 2.63, 3.27], "Zr79": [1.71, 10.31, 1.5], "Zr81": [4.79, 0.68, 11.55], "Zr83": [0.94, 4.21, 6.07], "Zr85": [1.0, 6.51, 1.66], "Zr88": [1.91, 10.14, 4.65], "Zr89": [10.69, 6.56, 8.09], "Zr90": [9.21, 0.63, 4.63], "Zr92": [8.72, 4.41, 5.38], "Zr93": [5.05, 2.13, 3.37], "Zr94": [6.71, 7.13, 5.67], "Zr97": [7.14, 9.78, 2.53], "Zr99": [10.86, 9.25, 10.7], "Zr101": [3.32, 10.29, 9.12], "Tl108": [10.32, 8.15, 4.58]}}]}